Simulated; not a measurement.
{"formula": "BaGdCl5", "space_group": "C2/c", "property": "lattice thermal conductivity", "of": {"temperature_K": 600}, "method": {"name": "the phonons' Boltzmann equation with three-phonon, four-phonon and isotope scattering but none by spins, and wave-like tunnelling between branches, on forces from r²SCAN+rVV10", "program": "The DFT code, phono3py 4.13 and FourPhonon 1.3, with our own scripts for the force constants", "known_error": "In our tests near 300 K, some in PBEsol, crystals that were too anharmonic for this method or had imaginary modes came out at 0.3 to 4 times the measured value."}, "notes": ["The crystal is taken as perfectly ordered, and any mixing of its elements on one kind of site, as in a solid solution, would usually lower the conductivity, and greatly if their masses differ widely.", "The forces are those of the ferromagnetic state that was calculated, at 0 K. Heat that the spins carry is left out, and so is their scattering of phonons. That scattering would lower the lattice's part, above all where the spins are disordered. In our test at 300 K, MnF₂, MnO and MnTe, and NiO and Fe₂O₃ with a U, came out at 0.7 to 1.4 times their measured conductivities, but Cr₂O₃ at 3.4 times.", "An element's sites are numbered in the order in which the structure lists them.", "Wavevectors q are in the reciprocal axes of the conventional cell. After ≡ comes the shortest equivalent one.", "The remaining notes are on the crystal's structure and ground state.", "The gap of a halide in r²SCAN+rVV10 is typically 25 to 35% too narrow, by our tests.", "r²SCAN+rVV10 can choose the wrong magnetic order, or give one to a crystal that really has none."], "caution": "Some of these results are doubtful; see the notes after them.", "values": {"conductivity_W_per_m_K": null}, "structure": {"cell": {"a": 5.503, "b": 19.169, "c": 6.802, "beta": 92.89}, "sites": [["Ba", "4e", 0, 0.1721, 0.25], ["Gd", "4e", 0, 0.4224, 0.25], ["Cl", "4e", 0, 0.8711, 0.25], ["Cl", "8f", 0.0074, 0.3108, 0.9959], ["Cl", "8f", 0.2453, 0.4678, 0.598]], "relaxed_in": "r²SCAN+rVV10", "starting_structure": "a calculated one from the Materials Project"}, "ground_state": {"method": "r²SCAN+rVV10", "program": "dft", "energy_above_hull_meV_per_atom": 0, "magnetic_order": "ferromagnetic", "kind_of_order_is_decided_in_this_method": false}, "notes_on_the_results": {"notes": ["The conductivity isn't settled, since at 600 K the calculated widths of its phonons are on average 11.9% of their frequencies, and we trust this perturbation theory only up to 8%. The fitted force constants give no imaginary phonon.", "The solution itself came to 0.58 W/(m K), as a mean over directions. That and the figures below may be far off, and count as no values. In our tests, crystals that were too anharmonic mostly came out at 0.4 to 0.9 times their measured conductivities, but CuI at 4 times. The force constants were fitted to the forces in 100 randomly displaced supercells, with Born charges found by perturbation theory with PBEsol, on the crystal as relaxed in that.", "By direction, the solution came to 0.62 W/(m K) along a, 0.48 along b and 0.63 along c, and its principal values are 0.48, 0.51 and 0.74. The lowest lies along b.", "The heat capacity is 1.60 MJ/(m³ K). In displacements as large as classical thermal motion's, the cubic forces are 27% of the harmonic ones. The strongest bonds set that figure, which says little of a loosely held atom. Over all the modes, most of which carry little heat, the phonons' widths are on average 11.9% of their frequencies. Four-phonon collisions make 28% of the scattering of those that carry the heat.", "Half of the heat is carried by phonons below 41 cm⁻¹, and nine tenths below 162, in a spectrum that reaches 285. Half is carried by free paths of over 2.4 nm, in modes that hold 1.3% of the heat capacity. Half is carried by phonons that are faster than 1.9 km/s, and half by those that live longer than 1.2 ps. These medians follow whichever modes still carry the heat, so more scattering can raise them.", "By frequency, in steps of 20 cm⁻¹ from zero, the shares of the heat are 18, 30, 17, 12, 6, 3, 2, 2, 3 and 3%, with 5% above 200. By branch, counted from the lowest at each wavevector, the first 6 carry 15, 26, 14, 8, 4 and 4%, and the other 36 together 29%.", "These are the 8 modes with the largest shares of the heat on this mesh of 594 wavevectors, each with its number of equivalent wavevectors, its frequency, speed and lifetime, and their joint share: branch 3 at q = (0, 1/3, 0), ×2, 24 cm⁻¹, 4.0 km/s, 7.3 ps, 3.1%; branch 3 at q = (0, 0, 1/9), ×2, 21 cm⁻¹, 3.8 km/s, 8.9 ps, 3.0%; branch 2 at q = (0, 0, 1/9), ×2, 14 cm⁻¹, 2.5 km/s, 16 ps, 2.5%; branch 2 at q = (0, 1/3, 1/9), ×4, 17 cm⁻¹, 2.5 km/s, 8.1 ps, 2.2%; branch 2 at q = (0, 1/3, 0), ×2, 12 cm⁻¹, 2.0 km/s, 17 ps, 1.8%; branch 2 at q = (1/11, 0, 0), ×2, 14 cm⁻¹, 2.5 km/s, 11 ps, 1.7%; branch 2 at q = (1/11, 1/3, −1/9), ×4, 22 cm⁻¹, 2.5 km/s, 7.1 ps, 1.6%; branch 3 at q = (0, 1/3, 1/9), ×4, 30 cm⁻¹, 3.6 km/s, 2.8 ps, 1.6%. The modes nearest Γ also stand for the longer waves that the mesh misses, so their shares, and those of the lowest frequencies, depend on the mesh. The four-phonon rates are sampled at random, so the lifetime and share of a mode that is scattered mostly that way can be far off.", "It would be 23% higher without four-phonon scattering, the same with one isotope of each element, and the same by relaxation times, which treat every collision as resisting the flow. Tunnelling between modes gives 50% of it, or 0.29 W/(m K), which is left out of the shares of the heat above. Our own correction for the longest sound waves, which phono3py's mesh samples poorly, gives 6% of the conductivity. In grains of 100 nm, whose walls scatter every phonon, it is 0.55 W/(m K), or 95% as much. That includes 0.29 W/(m K) of tunnelling, which was calculated again with the walls' scattering added to the modes' widths. Of the heat in those grains, tunnelling aside, half is carried below 45 cm⁻¹ and nine tenths below 167, and the lowest three branches carry 51%. With tunnelling, the conductivity within such a grain is 0.60 W/(m K) along a, 0.46 along b and 0.59 along c. Tunnelling isn't calculated again for the mean values without four-phonon scattering and with one isotope of each element, but is held at 0.29 W/(m K).", "By the fitted force constants, the lowest optical mode at Γ is 29 cm⁻¹, with 42% of its kinetic energy on Ba, 42% on Cl (19% on Cl3 and 14% on Cl2) and 16% on Gd; and the lowest mode of the waves that double the cell, at the zone-boundary point q = (1, 0, 0) ≡ (0, 1, 0), is 16 cm⁻¹, with 66% of its kinetic energy on Ba and 32% on Cl (25% on Cl2). Under 40 cm⁻¹ the fit can be off by tens of cm⁻¹, and can hide a weak instability. A mode can be low because its atoms are heavy, so these shares needn't show which atom is held most loosely.", "At 600 K its phonons are strongly damped. Heat then also shifts their frequencies, which is left out, and can change the value by a third or more.", "A separate calculation of its harmonic spectrum, by frozen waves, found no imaginary mode at its own wavevectors.", "The remaining notes are on the crystal's structure and ground state.", "The magnetic order is undecided, since the lowest states are too close to rank with confidence."]}, "run_times": {"this_property": ["Drawing of randomly displaced supercells: 2 s on 4 vCPUs (AMD EPYC).", "r²SCAN+rVV10 single point, 104 runs (spin-polarised): from 7 s (42 atoms, 2 k-points) to 48 s (70 atoms, 6 k-points) on 16 vCPUs, summing to 34 min.", "PBEsol single point (14 atoms, 36 k-points, spin-polarised): 22 s on 4 vCPUs (AMD EPYC).", "PBEsol single point (14 atoms, 135 k-points, spin-polarised): 9 s on 16 vCPUs (AMD EPYC).", "PBEsol relaxation (14 atoms, 36 k-points, spin-polarised, 5 steps): 12 s on 16 vCPUs (AMD EPYC).", "PBEsol single point with band energies, 2 runs (14 atoms, 135 k-points, spin-polarised): 19 s (bands at 27 k-points) and 31 s (bands at 86 k-points) on 16 vCPUs (AMD EPYC).", "PBEsol DFPT permittivity and Born charges with their ground state (14 atoms, 40 k-points, further k-points of its own for the field's response, spin-polarised): 50 s on 16 vCPUs (AMD EPYC).", "phono3py and FourPhonon, phonon Boltzmann transport with three-phonon scattering and randomly sampled four-phonon processes, after a fit of force constants to given forces (14 atoms, 594 three-phonon q-points): 8.2 min on 16 vCPUs (AMD EPYC).", "Together these used 12 vCPU-hours."]}}